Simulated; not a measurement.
{"formula": "Zn2TeSe", "space_group": "I-42d", "property": "point defect", "of": {"defect": "Al on Zn's site"}, "method": {"name": "HSE06 supercell at one k-point, with the atoms held where r²SCAN+rVV10 left them after a search in PBEsol, and corrected for its size", "program": "VASP 6.6.1, with our DFT code for the band gap and the permittivities, and pydefect 0.10.1 for the correction", "known_error": "Twenty donors' levels were 0.13 eV from measured ones on average, but the eight deeper than 0.1 eV were 0.3 off and the worst 1.2."}, "notes": ["Charges from +1 to −1 were calculated, in a supercell of 48 atoms whose images lie 11.0 Å apart. There, at one mean-value k-point, away from Γ, VASP relaxed ten defect structures with PBEsol, and then, with r²SCAN+rVV10, the best at each charge that the defect held. A relaxation stops, often at its first step in the second functional, once it is predicted to gain under 4 meV more in the first or 8 meV in the second, and that gain is counted. One that runs out of steps may have up to 50 meV left. The size correction (after Kumagai and Oba) uses a static permittivity of 10.0.", "Only the nearest neighbours are listed, so longer bonds may be left out.", "A shallow level's depth isn't the hybrid's own, since the model takes its mass and permittivity from the study in r²SCAN.", "The remaining notes are on the crystal's structure and ground state.", "The gap in r²SCAN+rVV10 is typically 20 to 30% too narrow, by our tests.", "With spin–orbit coupling a gap in r²SCAN+rVV10 is usually too narrow, so it needn't be nearer the real one than the gap without."], "structure": {"cell": {"a": 5.861, "c": 11.712}, "sites": [["Zn", "8d", 0.274, 0.25, 0.125], ["Te", "4a", 0, 0, 0], ["Se", "4b", 0, 0, 0.5]], "relaxed_in": "r²SCAN+rVV10", "starting_structure": "a calculated one from the Alexandria database"}, "values": {"host_band_gap_eV": 2.28, "stable_charges": [1, 0], "transition_levels": [{"charges": "+1/0", "above_valence_band_eV": 2.27, "below_conduction_band_eV": 0.02, "kind": "shallow donor"}]}, "ground_state": {"method": "r²SCAN+rVV10", "program": "our DFT code", "energy_above_hull_meV_per_atom": 14, "magnetic_order": "none"}, "notes_on_the_results": {"notes": ["VASP then ran HSE06 on three of the defect's structures and on the perfect cell, with the atoms held. Those are the states that were stable in r²SCAN or might become so, and the hybrid hasn't tested any other charge. The valence-band top is the perfect cell's highest level, moved by r²SCAN's step from its k-point to the true top, and the gap of 2.3 eV is HSE06's by our DFT code. These values leave out spin–orbit coupling, which narrows the ground state's gap by 0.19 eV.", "As the Fermi level rises through the gap, the defect's charge goes from +1 to 0. (+1/0) is shallow: no deeper state of its electron was found, and a hydrogen-like model with a calculated band mass of 0.13 free-electron masses binds it by roughly 0.018 eV. No negative state was found to be stable in the gap (though the crossing (+1/−1) lies only 0.19 eV inside the conduction band).", "Counting from the valence-band top, the study from r²SCAN+rVV10's energies, in the same gap, has (+1/0) shallow, about 0.018 eV from the conduction-band bottom by a hydrogen-like model.", "At a charge of +1, it has 2 Se at 2.42 Å and 2 Te at 2.61 Å, where Zn had 2 Se at 2.46 Å and 2 Te at 2.62 Å.", "The remaining notes are on the crystal's structure and ground state.", "An estimate puts this formula's other structure higher. It rests on a stored DFT result in our DFT code's r²SCAN, shifted by a fit to the scale of our DFT code's r²SCAN+rVV10. Only the shift depends on a structure that a learned potential relaxed."]}, "run_times": {"this_property": ["Our DFT code, r²SCAN single point, 2 runs (8 atoms): 8 s (75 k-points) and 12 s (200 k-points) on 4 vCPUs (AMD EPYC).", "Our DFT code, r²SCAN single point with band energies, 3 runs (8 atoms): from 9 s (75 k-points, bands at 13 k-points) to 35 s (75 k-points, bands at 49 k-points) on 4 vCPUs, summing to 61 s.", "Our DFT code, HSE06 single point with band energies (8 atoms, 75 k-points, bands at 1 k-point): 37 s on 16 vCPUs (AMD EPYC).", "Our DFT code, r²SCAN DFPT Γ-point phonons, permittivity and Born charges with their ground state (8 atoms, 75 k-points, 7×7×7 k-mesh for the density and further k-points of its own for the field's response): 44 s on 16 vCPUs (AMD EPYC).", "pydefect, finite-size charge corrections, 14 runs: 2 to 3 s each on 4 vCPUs, summing to 31 s.", "Its runs, timed or not, include those on the perfect crystal, and the semilocal search for the defect's structures."]}}